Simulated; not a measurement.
{"material": "Cu(111) on SiO₂(001) (α-cristobalite structure)", "family": "metal films on oxides and halides", "design": {"metal": "Cu(111)", "substrate": "cristobalite-SiO2(001)"}, "interface": "Cu(111) on SiO₂(001) (α-cristobalite structure)", "metal_structure": "fcc", "model": "A clean film on a clean face, at 0 K. It is strained to a common cell with at least six of its atoms to a layer, and never to a smaller one or a multiple of that, even where the two lattices match, so it usually meets the face at many different sites. The work of adhesion is the work to part them, or twice the metal's surface energy if that is less. The contact angle follows from it by the Young–Dupré equation.", "method": "r²SCAN+rVV10 with PAW at 450 eV, in the DFT code. The learned potential PET-MAD searched for the face's reconstruction and the film's placing, and DFT relaxed the lowest that it found, with the ceramic's lower half held and the film's outer layers rigid. There is no dipole correction. The ceramic's surface energy is that of the lowest reconstruction that PET-MAD found in short searches of the face's smallest cell and of larger ones, by r²SCAN+rVV10, with its own PAW datasets and a smooth cutoff centred on 540 eV. It was relaxed on the slab's top, and the underside's share was taken off, so that the value is for a slab with it on both faces. A longer search might lower it. Each material's crystal, the ceramic's surface energy, the metal's and an insulator's band edges were calculated once beforehand, and aren't among this design's timed runs. The crystals and edges are from the DFT code, and a surface energy whose method isn't given above is from the DFT code.", "check_against_measurements": {"summary": "The work of adhesion was compared with published wetting, mostly read at second hand (Harding 1970, Ogino 1973, Li 1992, Gladkikh 2015, and others). Nearly all is of liquid drops, whose works were divided by 0.78, the median ratio of the liquids' measured tensions to the calculated surface energies. On 46 pairs, changes were 0.73 J/m² off, against 0.84 for predicting none, but changes of substrate alone were no better than predicting none, and Fe, Co and Ni on silica came out about 1 J/m² too low. So the least change is supported only for a change of metal. A single contact angle, fitted to all pairs, does better, at 0.60. Pairs that reacted in the laboratory were left out, though some are allowed here, such as Ti on MgO. The angle was not scored, and the height and the barrier are unchecked. Three pairs that were found later, on Y₂O₃ and BaTiO₃, were missed by 0.4 to 0.6 J/m², and leave those figures nearly as they are. Only 16 of the listed crystals were compared, so the rest are unchecked, as are films of Sb, Bi and compounds.", "properties": {"work of adhesion": {"bar": "missed, with an error in a change of 0.73 J/m² where at most 0.45 was allowed, and 73% of signs right where 80% were needed", "least_change_taken_as_resolved": "0.8 J/m²"}}, "failed": {"a work of adhesion's change between two substrates": "an error in a change of 0.68 J/m², against a bar of 0.45 and 0.60 for predicting no change"}}, "caution": "Some of these results are doubtful; see the notes after them.", "work_of_adhesion_J_per_m2": null, "work_to_part_J_per_m2": null, "work_to_part_before_sides_relax_J_per_m2": null, "work_to_part_by_PET_MAD_J_per_m2": null, "given_back_as_sides_relax_J_per_m2": null, "contact_angle_degrees": null, "metal_surface_energy_J_per_m2": 1.85, "ceramic_surface_energy_mean_of_both_faces_J_per_m2": 0.92, "first_layer_above_highest_ceramic_atom_angstrom": null, "first_layer_to_nearest_ceramic_atom": null, "in_the_top_angstrom_of_a_cell_of_the_bare_face": "2 O and 1 Si, for the reconstruction under the film", "area_angstrom2": 71.9, "film_principal_strains": [0.0636, -0.0523], "angle_as_laid_between_film_shortest_in_plane_bond_and_face_shortest_repeat_degrees": 8.1, "k_mesh": [4, 3, 1], "electron_barrier_with_HSE06_edges_eV": 3.47, "ceramic_HSE06_gap_on_its_mesh_eV": 7.63, "barrier_range_over_the_middle_atoms_eV": 0.25, "barrier_definition": "The bulk's HSE06 conduction edge, lined up on the electrostatic potential at the slab's middle atoms, less the slab's r²SCAN+rVV10 Fermi level. The range is the span of those atoms' line-ups. That span is between single sites of a thin, relaxed slab, and isn't the mean's error. In 173 test designs the innermost atoms alone moved the mean by at most about 0.25 eV.", "bulk_HSE06_and_r2SCAN_edges_seconds_on_16_CPUs": 22, "crystals": ["SiO₂ is indexed in P41212, with a = 4.897 Å, c = 6.746 Å, as DFT relaxed it. It started from the Crystallography Open Database's entry 9009686, which PET-MAD relaxed first."], "structure_relaxed_by_PET_MAD": {"cell_angstrom": [[4.897, 4.897, 0.0], [-9.794, 4.897, 0.0], [0.0, 0.0, 31.542]], "elements": ["O", "O", "O", "Si", "Si", "Si", "O", "O", "O", "O", "O", "O", "Si", "Si", "Si", "O", "O", "O", "O", "O", "O", "Si", "Si", "Si", "O", "O", "O", "O", "O", "O", "Si", "Si", "Si", "O", "O", "O", "O", "O", "O", "Si", "Si", "Si", "O", "O", "O", "O", "O", "O", "Si", "Si", "Si", "O", "O", "O", "O", "O", "O", "Si", "Si", "Si", "O", "O", "O", "O", "O", "O", "Si", "Si", "Si", "O", "O", "O", "Cu", "Cu", "Cu", "Cu", "Cu", "Cu", "Cu", "Cu", "Cu", "Cu", "Cu", "Cu", "Cu", "Cu", "Cu", "Cu", "Cu", "Cu", "Cu", "Cu", "Cu", "Cu", "Cu", "Cu", "Cu", "Cu", "Cu", "Cu", "Cu", "Cu", "Cu", "Cu", "Cu", "Cu", "Cu", "Cu", "Cu", "Cu", "Cu", "Cu", "Cu", "Cu", "Cu", "Cu", "Cu", "Cu", "Cu", "Cu", "Cu", "Cu", "Cu", "Cu"], "positions_angstrom": [[-3.75, 6.499, 5.5], [1.147, 1.602, 5.5], [1.147, 6.499, 5.5], [-3.356, 7.783, 6.191], [1.541, 2.886, 6.191], [-3.356, 2.886, 6.191], [-6.782, 3.51, 6.319], [3.012, 3.51, 6.319], [-1.885, 3.51, 6.319], [-4.295, 8.673, 7.143], [0.602, 3.776, 7.143], [-4.295, 3.776, 7.143], [-5.844, 3.969, 7.555], [3.949, 3.969, 7.555], [-0.948, 3.969, 7.555], [-1.179, 5.502, 7.981], [-6.076, 5.502, 7.981], [-1.179, 0.605, 7.981], [-1.294, 7.955, 8.854], [-6.191, 7.955, 8.854], [-1.294, 3.058, 8.854], [-1.528, 6.412, 9.265], [-6.425, 6.412, 9.265], [-1.528, 1.516, 9.265], [-3.078, 6.21, 9.672], [-7.975, 6.21, 9.672], [1.819, 6.21, 9.672], [-0.628, 6.034, 10.552], [-5.525, 6.034, 10.552], [-0.628, 1.137, 10.552], [-3.978, 5.818, 10.955], [0.919, 0.921, 10.955], [0.919, 5.818, 10.955], [-3.75, 9.169, 11.356], [1.147, 4.272, 11.356], [-3.75, 4.272, 11.356], [-3.621, 6.726, 12.244], [1.303, 1.828, 12.238], [-3.63, 1.822, 12.246], [-3.399, 8.272, 12.656], [1.506, 3.375, 12.652], [-3.406, 3.366, 12.652], [-6.764, 3.582, 13.114], [3.032, 3.637, 13.102], [-1.865, 3.554, 13.084], [-4.312, 8.675, 13.925], [0.584, 3.727, 13.93], [-4.312, 3.746, 13.935], [-5.846, 3.939, 14.392], [-5.842, 8.885, 14.38], [-0.954, 3.943, 14.353], [-1.198, 5.493, 14.734], [-6.083, 5.471, 14.839], [-1.173, 0.615, 14.864], [-1.277, 7.906, 15.68], [-6.173, 7.952, 15.652], [-1.297, 3.073, 15.674], [-1.514, 6.357, 16.056], [-6.414, 6.428, 16.092], [-1.507, 1.546, 16.139], [-3.042, 6.125, 16.537], [-7.945, 6.259, 16.568], [1.869, 6.243, 16.641], [-0.591, 5.874, 17.301], [-5.491, 6.056, 17.376], [-0.571, 1.184, 17.424], [-3.954, 5.728, 17.814], [-8.808, 5.748, 17.839], [0.936, 5.69, 17.841], [-3.704, 9.064, 18.127], [1.259, 4.151, 18.272], [-3.84, 4.164, 18.272], [-1.901, 9.926, 19.877], [1.811, 12.515, 19.321], [0.893, 10.465, 20.139], [-3.421, 11.743, 19.894], [-4.561, 9.476, 19.988], [-0.803, 12.141, 19.901], [-6.004, 11.448, 19.876], [-2.294, 14.067, 19.836], [-7.444, 13.409, 19.771], [-8.587, 11.205, 20.037], [-4.883, 13.723, 19.871], [-10.037, 13.068, 19.668], [-6.329, 15.776, 19.953], [-0.675, 10.582, 21.96], [-1.761, 8.306, 21.696], [2.091, 11.01, 22.051], [-2.146, 12.504, 21.912], [-3.256, 10.214, 21.977], [0.529, 12.826, 21.905], [-4.746, 12.137, 21.94], [-5.912, 9.839, 21.909], [-6.241, 14.018, 21.855], [-7.332, 11.79, 21.971], [-3.62, 14.407, 21.963], [-8.891, 13.632, 21.929], [-10.006, 11.409, 21.994], [0.633, 11.346, 23.986], [-0.497, 9.086, 23.986], [-1.627, 6.826, 23.986], [-0.873, 13.23, 23.986], [-2.003, 10.97, 23.986], [-3.134, 8.71, 23.986], [-3.51, 12.853, 23.986], [-4.64, 10.593, 23.986], [-5.017, 14.737, 23.986], [-6.147, 12.476, 23.986], [-7.277, 10.216, 23.986], [-7.654, 14.36, 23.986], [-8.784, 12.1, 23.986], [-1.878, 9.589, 26.042], [1.889, 12.225, 26.042], [0.759, 9.965, 26.042], [-3.385, 11.472, 26.042], [-4.515, 9.212, 26.042], [-0.748, 11.849, 26.042], [-6.022, 11.095, 26.042], [-2.255, 13.732, 26.042], [-7.528, 12.979, 26.042], [-8.658, 10.719, 26.042], [-4.891, 13.355, 26.042], [-10.165, 12.602, 26.042], [-6.398, 15.239, 26.042]]}, "structure_relaxed_by_DFT": {"cell_angstrom": [[4.897, 4.897, 0.0], [-9.794, 4.897, 0.0], [0.0, 0.0, 31.542]], "elements": ["O", "O", "O", "Si", "Si", "Si", "O", "O", "O", "O", "O", "O", "Si", "Si", "Si", "O", "O", "O", "O", "O", "O", "Si", "Si", "Si", "O", "O", "O", "O", "O", "O", "Si", "Si", "Si", "O", "O", "O", "O", "O", "O", "Si", "Si", "Si", "O", "O", "O", "O", "O", "O", "Si", "Si", "Si", "O", "O", "O", "O", "O", "O", "Si", "Si", "Si", "O", "O", "O", "O", "O", "O", "Si", "Si", "Si", "O", "O", "O", "Cu", "Cu", "Cu", "Cu", "Cu", "Cu", "Cu", "Cu", "Cu", "Cu", "Cu", "Cu", "Cu", "Cu", "Cu", "Cu", "Cu", "Cu", "Cu", "Cu", "Cu", "Cu", "Cu", "Cu", "Cu", "Cu", "Cu", "Cu", "Cu", "Cu", "Cu", "Cu", "Cu", "Cu", "Cu", "Cu", "Cu", "Cu", "Cu", "Cu", "Cu", "Cu", "Cu", "Cu", "Cu", "Cu", "Cu", "Cu", "Cu", "Cu", "Cu", "Cu"], "positions_angstrom": [[-3.75, 6.499, 5.5], [1.147, 1.602, 5.5], [1.147, 6.499, 5.5], [-3.356, 7.783, 6.191], [1.541, 2.886, 6.191], [-3.356, 2.886, 6.191], [-6.782, 3.51, 6.319], [3.012, 3.51, 6.319], [-1.885, 3.51, 6.319], [-4.295, 8.673, 7.143], [0.602, 3.776, 7.143], [-4.295, 3.776, 7.143], [-5.844, 3.969, 7.555], [3.949, 3.969, 7.555], [-0.948, 3.969, 7.555], [-1.179, 5.502, 7.981], [-6.076, 5.502, 7.981], [-1.179, 0.605, 7.981], [-1.294, 7.955, 8.854], [-6.191, 7.955, 8.854], [-1.294, 3.058, 8.854], [-1.528, 6.412, 9.265], [-6.425, 6.412, 9.265], [-1.528, 1.516, 9.265], [-3.078, 6.21, 9.672], [-7.975, 6.21, 9.672], [1.819, 6.21, 9.672], [-0.628, 6.034, 10.552], [-5.525, 6.034, 10.552], [-0.628, 1.137, 10.552], [-3.978, 5.818, 10.955], [0.919, 0.921, 10.955], [0.919, 5.818, 10.955], [-3.75, 9.169, 11.356], [1.147, 4.272, 11.356], [-3.75, 4.272, 11.356], [-3.613, 6.727, 12.239], [1.314, 1.829, 12.231], [-3.615, 1.823, 12.239], [-3.386, 8.272, 12.656], [1.524, 3.376, 12.65], [-3.387, 3.366, 12.65], [-6.742, 3.584, 13.085], [3.057, 3.644, 13.071], [-1.84, 3.56, 13.059], [-4.294, 8.671, 13.927], [0.607, 3.727, 13.928], [-4.291, 3.74, 13.932], [-5.831, 3.945, 14.373], [-5.832, 8.893, 14.366], [-0.936, 3.95, 14.34], [-1.167, 5.506, 14.701], [-6.052, 5.486, 14.791], [-1.151, 0.628, 14.83], [-1.288, 7.916, 15.652], [-6.202, 7.957, 15.62], [-1.302, 3.08, 15.648], [-1.499, 6.359, 16.032], [-6.404, 6.424, 16.06], [-1.491, 1.547, 16.119], [-3.025, 6.094, 16.489], [-7.93, 6.196, 16.517], [1.885, 6.221, 16.602], [-0.571, 5.906, 17.273], [-5.463, 6.085, 17.33], [-0.542, 1.21, 17.39], [-3.93, 5.745, 17.794], [-8.782, 5.734, 17.824], [0.956, 5.708, 17.839], [-3.762, 9.029, 18.084], [1.241, 4.147, 18.232], [-3.854, 4.168, 18.242], [-1.908, 9.911, 19.857], [1.843, 12.531, 19.302], [0.895, 10.483, 20.106], [-3.428, 11.732, 19.846], [-4.6, 9.45, 19.94], [-0.837, 12.119, 19.861], [-6.025, 11.44, 19.855], [-2.299, 14.058, 19.787], [-7.438, 13.421, 19.726], [-8.588, 11.21, 20.008], [-4.895, 13.709, 19.822], [-10.051, 13.076, 19.637], [-6.31, 15.767, 19.925], [-0.677, 10.587, 21.924], [-1.77, 8.317, 21.698], [2.09, 11.015, 22.006], [-2.164, 12.5, 21.87], [-3.279, 10.211, 21.926], [0.52, 12.823, 21.854], [-4.757, 12.137, 21.892], [-5.929, 9.833, 21.871], [-6.248, 14.025, 21.82], [-7.343, 11.794, 21.935], [-3.633, 14.409, 21.904], [-8.89, 13.642, 21.872], [-10.009, 11.42, 21.951], [0.612, 11.359, 23.931], [-0.518, 9.099, 23.931], [-1.648, 6.839, 23.931], [-0.895, 13.243, 23.931], [-2.025, 10.983, 23.931], [-3.155, 8.722, 23.931], [-3.532, 12.866, 23.931], [-4.662, 10.606, 23.931], [-5.038, 14.75, 23.931], [-6.168, 12.489, 23.931], [-7.298, 10.229, 23.931], [-7.675, 14.373, 23.931], [-8.805, 12.113, 23.931], [-1.899, 9.602, 25.987], [1.868, 12.238, 25.987], [0.738, 9.978, 25.987], [-3.406, 11.485, 25.987], [-4.536, 9.225, 25.987], [-0.769, 11.862, 25.987], [-6.043, 11.108, 25.987], [-2.276, 13.745, 25.987], [-7.55, 12.992, 25.987], [-8.68, 10.732, 25.987], [-4.913, 13.368, 25.987], [-10.186, 12.615, 25.987], [-6.42, 15.252, 25.987]]}, "notes_on_the_results": {"warnings": ["The film wasn't laid on the reconstruction whose surface energy is given, but on a costlier one. On the lower one its height, its structure and any barrier could differ a good deal."], "why_null": "Values of work_of_adhesion_J_per_m2, work_to_part_J_per_m2, work_to_part_before_sides_relax_J_per_m2, work_to_part_by_PET_MAD_J_per_m2, given_back_as_sides_relax_J_per_m2, contact_angle_degrees, first_layer_above_highest_ceramic_atom_angstrom and first_layer_to_nearest_ceramic_atom that aren't known to be sound are left out."}, "run_times": ["search of a film's placings with PET-MAD (124 atoms): 107 s on 16 vCPUs (Intel Xeon).", "r²SCAN+rVV10 relaxation of a slab, 5 runs (52 to 124 atoms): 48 to 418 s each on 16 vCPUs (AMD EPYC, Intel Xeon).", "r²SCAN+rVV10 levels of a slab (124 atoms): 153 s on 16 vCPUs (AMD EPYC)."]}